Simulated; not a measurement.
{"formula": "Ni4As3Se5", "space_group": "R3", "property": "Bader charges", "method": {"name": "r²SCAN, with Bader's analysis of the density", "program": "our DFT code", "known_error": "In our tests on over 100 crystals, our DFT code's and VASP's mean charges of an element differed by 0.01 e in the median, and by about 0.3 e at most, in perchlorates, where our DFT code's match a calculation with all the electrons."}, "notes": ["Sites are numbered by element in the order of the structure's list, and are given only where an element's atoms differ by 0.05 e or more.", "A Bader charge is not an oxidation state: in a salt it's usually smaller, and in an alloy it also counts how the atoms share the space.", "Our own script averages the atoms' charges, and gives any maximum of the density on a bond between two like atoms of a non-metal or metalloid to those atoms.", "Electrons between the atoms, as in an electride, count as an atom's unless the density has a maximum there."], "values": {"mean_charges_e": {"Ni": 0.37, "As": 0.09, "Se": -0.35}, "charges_of_unlike_sites_e": {"Ni1": 0.29, "Ni2": 0.39, "Se1": -0.25, "Se2": -0.22, "Se3": -0.42}, "mean_basin_volumes_Å3": {"Ni": 11.5, "As": 18.5, "Se": 20.4}}, "structure": {"cell": {"a": 8.341, "c": 10.143}, "sites": [["Ni", "3a", 0, 0, 0], ["Ni", "9b", 0.0004, 0.4958, 0.9956], ["As", "9b", 0.0893, 0.4167, 0.7891], ["Se", "3a", 0, 0, 0.376], ["Se", "3a", 0, 0, 0.615], ["Se", "9b", 0.0089, 0.7555, 0.8695]], "relaxed_in": "r²SCAN", "starting_structure": "a calculated one, made by putting other elements into a structure from the Materials Project or the Crystallography Open Database and relaxing it with the learned potential PET-OMat"}, "ground_state": {"method": "r²SCAN", "program": "our DFT code", "energy_above_hull_meV_per_atom": 21, "magnetic_order": "ferrimagnetic", "kind_of_order_is_decided_in_this_method": false}, "notes_on_the_results": {"notes": ["The remaining notes are on the crystal's structure and ground state.", "The magnetic order is undecided, since most of the net moment is that of Ni spins, alone or in chains or layers, on which the other spins' couplings largely cancel, and no order was obtained that differs only in that these alternate. Only some starts reach its moments, and DFT often gives such a metal moments that the real one lacks, so this one's may not be real."]}, "run_times": {"this_property": ["Our DFT code, r²SCAN single point with Bader charges (12 atoms, 432 k-points, spin-polarised): 5.5 min on 16 vCPUs (AMD EPYC)."]}}